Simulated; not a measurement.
{"formula": "In3SbSe6", "space_group": "P2_1/m", "property": "electronic permittivity and Born charges", "method": {"name": "HSE06 perturbation theory, with the ions held, on the structure from r²SCAN+rVV10", "program": "dft", "known_error": "In our tests of HSE06 on 19 crystals without moments, the electronic permittivity was typically 2% from the measured one, and at worst 35% too low."}, "notes": ["The indices and the reflectance, at normal incidence, hold well below the gap and above the vibrations, and the polarisability is by Clausius and Mossotti's relation. A single permittivity is a mean over directions, and the single index and the reflectance follow from the mean electronic permittivity. The principal indices are listed lowest first, and the birefringence is their spread.", "Tensors have x along a and y in the plane of a and b, and a Born tensor is that of the atom at its site's listed position, with a row for each direction of the field. An element's sites are numbered in the structure's order.", "The values leave out spin–orbit coupling.", "The remaining notes are on the crystal's structure and ground state.", "Without spin–orbit coupling, a narrow gap in r²SCAN+rVV10 of a compound of Sb, Te, Hg or Tl can be too wide as well as too narrow."], "caution": "Some of these results are doubtful; see the notes after them.", "values": {"electronic_permittivity": 11.8, "refractive_index": 3.44, "principal_refractive_indices": [3.204, 3.368, 3.729], "birefringence": 0.526, "reflectance_below_the_gap": 0.302, "electronic_polarisability_Å3_per_formula_unit": 48.2, "electronic_permittivity_tensor": [[10.4, 0, -0.3], [0, 13.9, 0], [-0.3, 0, 11.2]], "born_charges_e": [{"site": "In1", "mean": 3.97, "tensor": [[3.83, 0, 0.77], [0, 4.42, 0], [-0.24, 0, 3.68]]}, {"site": "In2", "mean": 3.83, "tensor": [[2.34, 0, -0.32], [0, 4.78, 0], [-1.57, 0, 4.38]]}, {"site": "In3", "mean": 3.71, "tensor": [[3.28, 0, -1.1], [0, 4.42, 0], [-0.69, 0, 3.43]]}, {"site": "Sb", "mean": 5.59, "tensor": [[2.91, 0, 0.05], [0, 8.68, 0], [0.83, 0, 5.2]]}, {"site": "Se1", "mean": -2.02, "tensor": [[-1.97, 0, -0.94], [0, -2.17, 0], [-0.84, 0, -1.92]]}, {"site": "Se2", "mean": -2.47, "tensor": [[-3.25, 0, 0.16], [0, -2.53, 0], [0.65, 0, -1.64]]}, {"site": "Se3", "mean": -2.94, "tensor": [[-2.97, 0, 0.35], [0, -3.25, 0], [0.18, 0, -2.59]]}, {"site": "Se4", "mean": -3.7, "tensor": [[-1.09, 0, 0.45], [0, -6.53, 0], [1.63, 0, -3.48]]}, {"site": "Se5", "mean": -2.11, "tensor": [[-1.93, 0, 0.43], [0, -2.1, 0], [0.44, 0, -2.31]]}, {"site": "Se6", "mean": -3.87, "tensor": [[-1.16, 0, 0.16], [0, -5.71, 0], [-0.38, 0, -4.74]]}]}, "structure": {"cell": {"a": 11.58, "b": 3.947, "c": 12.878, "beta": 118.8}, "sites": [["In", "2e", 0.0666, 0.25, 0.3834], ["In", "2e", 0.2673, 0.25, 0.0463], ["In", "2e", 0.6424, 0.25, 0.6897], ["Sb", "2e", 0.2742, 0.25, 0.763], ["Se", "2e", 0.0497, 0.25, 0.7762], ["Se", "2e", 0.3163, 0.25, 0.4353], ["Se", "2e", 0.4863, 0.25, 0.2578], ["Se", "2e", 0.6419, 0.25, 0.0564], ["Se", "2e", 0.8538, 0.25, 0.9033], ["Se", "2e", 0.8538, 0.25, 0.4183]], "relaxed_in": "r²SCAN+rVV10", "starting_structure": "a calculated one from the Alexandria database"}, "ground_state": {"method": "r²SCAN+rVV10", "program": "dft", "energy_above_hull_meV_per_atom": 50, "magnetic_order": "none"}, "notes_on_the_results": {"notes": ["Light that passes straight through the layers has indices of 3.363 and 3.729, which differ by 0.367.", "Where the gap without exact exchange is narrow or closed, as it is here, HSE06's electronic permittivity can be far off.", "The structure's stability wasn't tested in HSE06. In r²SCAN+rVV10 a vibration at Γ is imaginary, at 57i cm⁻¹.", "The remaining notes are on the crystal's structure and ground state.", "The crystal's relaxation moved far from the starting structure."]}, "run_times": {"this_property": ["HSE06 single point (20 atoms, 18 k-points): 25 s on 16 vCPUs (AMD EPYC).", "HSE06 DFPT permittivity and Born charges with their ground state (20 atoms, 18 k-points, further k-points of its own for the field's response): 15 min on 32 vCPUs (Intel Xeon).", "Together these used 8.3 vCPU-hours."]}}